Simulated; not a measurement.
{"formula": "C10H10O4", "space_group": "P2_1/c", "property": "relaxed structure and formation energy", "method": {"name": "r²SCAN+rVV10", "program": "dft", "known_error": "On molecular and organic crystals with hydrogen in our tests, none with a Hubbard U, it put 14 formation energies 0.1 eV per atom below their measured enthalpies, and made volumes 5% too small, on average. Its competing phases and elements may have used any of our builds. Put on one zero, their energies agreed within 0.13 meV per atom in nine of ten, but about one magnetic run in fifty ended in another state."}, "notes": ["The hull is built from a list of measured and predicted phases of these elements, in the same method. Most of those were relaxed by a learned potential and then loosely by DFT, which in a few left the potential's cell as it was.", "The formation energy leaves out zero-point energy, which matters with so much hydrogen.", "The cohesive energy is relative to free atoms, and not to free molecules.", "An organic compound can lie far above the hull and still keep, since its bonds change only over high barriers.", "The groups are judged by their atoms' distances, and leave out bonds to metals.", "A label such as C1 counts that element's sites, in the structure's order.", "The formation energy is relative to graphite, H₂ molecules and O₂ molecules.", "Our list of phases has no other structure of this formula, so none was compared.", "In a crystal of molecules, the gap in r²SCAN+rVV10 was typically 35 to 45% narrower than by G₀W₀ in our tests."], "caution": "Some of these results are doubtful; see the notes after them.", "values": {"formation_energy_eV_per_atom": -0.354, "energy_above_hull_meV_per_atom": 206, "cohesive_energy_eV_per_atom": 5.01, "band_gap_eV": 4.53, "gap_is_direct": false, "least_direct_gap_eV": 4.55, "density_g_per_cm3": 1.44, "volume_Å3_per_atom": 9.34, "magnetic_order": "none", "covalent_groups_of_non_metals_per_formula_unit": {"C10H10O4": 1}, "dimensions_of_bonding": 0, "is_polar": false, "nearest_neighbours_Å": {"C–H": 1.08, "C–O": 1.21, "C–C": 1.39}, "neighbours": {"C1 and C3": "1 H at 1.08 Å and 2 C at 1.39 Å (C–C–C 119°)", "C2": "2 C at 1.39 Å and 1 O at 1.40 Å", "C4": "2 O at 1.21 and 1.37 Å and 1 C at 1.49 Å", "C5": "3 H at 1.09 Å and 1 C at 1.49 Å", "H1, H2, H3, H4 and H5": "1 C at 1.08 to 1.09 Å", "O1": "2 C at 1.37 and 1.40 Å (116° apart)", "O2": "1 C at 1.21 Å"}, "lowest_mixture_of_other_formulas": [{"formula": "H2O", "space_group": "R-3", "share_of_atoms": 0.5, "formation_energy_eV_per_atom": -1.067, "structure_is_from": "the Materials Project"}, {"formula": "C", "share_of_atoms": 0.396}, {"formula": "CH4", "space_group": "I-43m", "share_of_atoms": 0.104, "formation_energy_eV_per_atom": -0.258, "structure_is_from": "the Materials Project"}], "energy_above_that_mixture_meV_per_atom": 206}, "measured": ["Measured at an unlisted temperature: a = 7.740 Å, b = 5.675 Å, c = 11.484 Å and β = 101.06° (Acta Crystallographica E, 2005; COD 2205022). The relaxed volume is 9.4% smaller. In the measured cell, the relaxed fractional coordinates put every atom but H within 0.25 Å of its measured place, and every H within 0.40 Å. A measured place of H is often rough, above all where it was found with X-rays, which hardly see H and put it too near the atom that it is bonded to.", "Measured: volume 9.22 Å³/atom (100 K, diffraction).", "Measured: volume 10.31 Å³/atom (293 K, diffraction)."], "structure": {"cell": {"a": 7.191, "b": 5.548, "c": 11.489, "beta": 101.86}, "sites": [["C", "4e", 0.0469, 0.2172, 0.4518], ["C", "4e", 0.0765, 0.5549, 0.116], ["C", "4e", 0.1243, 0.1618, 0.5699], ["C", "4e", 0.3124, 0.7423, 0.259], ["C", "4e", 0.3795, 0.7188, 0.8889], ["H", "4e", 0.0814, 0.116, 0.9121], ["H", "4e", 0.2203, 0.215, 0.1257], ["H", "4e", 0.2644, 0.7237, 0.9371], ["H", "4e", 0.4786, 0.6358, 0.422], ["H", "4e", 0.4556, 0.5483, 0.9026], ["O", "4e", 0.1501, 0.6074, 0.2354], ["O", "4e", 0.3885, 0.6844, 0.6815]], "relaxed_in": "r²SCAN+rVV10", "before_relaxation": {"source": "a measured one from the Crystallography Open Database", "space_group": "P2_1/c", "cell": {"a": 7.74, "b": 5.675, "c": 11.484, "beta": 101.06}, "sites": [["C", "4e", 0.0348, 0.2061, 0.4452], ["C", "4e", 0.082, 0.5446, 0.1134], ["C", "4e", 0.1174, 0.1611, 0.5606], ["C", "4e", 0.301, 0.7308, 0.2539], ["C", "4e", 0.3697, 0.7454, 0.8825], ["H", "4e", 0.0582, 0.1556, 0.9076], ["H", "4e", 0.1962, 0.2306, 0.1019], ["H", "4e", 0.2739, 0.7174, 0.9228], ["H", "4e", 0.4295, 0.6123, 0.4121], ["H", "4e", 0.4505, 0.6155, 0.8963], ["O", "4e", 0.1608, 0.5839, 0.2322], ["O", "4e", 0.3568, 0.678, 0.6761]]}}, "notes_on_the_results": {"notes": ["DFT reaches this structure both by itself and after a learned potential has taken the relaxation's first steps. No distortion of lower symmetry was looked for, except any that an order of spins or orbitals brings, so the crystal may be unstable against one.", "Its volume ends 9% smaller and its cell's a ends 7% shorter than in the measured structure from which it began. The calculation leaves out thermal and zero-point expansion.", "The strongest bonds, judged by their lengths, form separate C₁₀H₁₀O₄ groups, and the shortest contact between those is H–H at 2.26 Å. Between atoms other than H it is C–O at 3.18 Å.", "No moments survive from a start with parallel spins.", "The band gap is indirect, from Γ to the zone-boundary point k = (0.5, 0, 0). The least direct gap lies at the zone-boundary point k = (0.5, 0, 0). Here k is in the reciprocal axes of the conventional cell."]}, "run_times": {"relaxation_and_ground_state": ["The learned potential PET-MAD, first guess at the structure, which DFT may not use (48 atoms): 34 s on 4 vCPUs (AMD EPYC).", "r²SCAN+rVV10 single point, 2 runs (48 atoms, 18 k-points, spin-polarised): 8 to 9 s each on 16 vCPUs (AMD EPYC).", "r²SCAN+rVV10 relaxation, 5 runs (48 atoms): from 9 s (24 k-points, 2 steps) to 26 s (18 k-points, 11 steps) on 16 vCPUs, summing to 85 s.", "r²SCAN+rVV10 single point with band energies, 3 runs (48 atoms, 24 k-points): from 7 s (bands at 11 k-points) to 16 s (bands at 76 k-points) on 16 vCPUs (AMD EPYC), summing to 33 s.", "Together these used 38 vCPU-minutes."]}}